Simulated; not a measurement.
{"formula": "MoBe2", "space_group": "P6_3/mmc", "property": "electric field gradients and quadrupole couplings", "method": {"name": "r²SCAN", "program": "dft", "known_error": "In our tests on 74 crystals, 83 quadrupole couplings of various elements lay typically 10% from the measured ones, and within 25% four times in five, though small ones can be far off."}, "notes": ["The gradients are for atoms at rest. Vzz is the tensor's principal value of largest size. A coupling is the size of eQVzz/h, for the isotope's tabulated quadrupole moment Q (Stone, IAEA, INDC(NDS)-0833, 2021). A site's number counts its element's sites in the structure's order."], "caution": "Some of these results are doubtful; see the notes after them.", "structure": {"cell": {"a": 4.437, "c": 7.291}, "sites": [["Mo", "4f", "1/3", "2/3", 0.0623], ["Be", "2a", 0, 0, 0], ["Be", "6h", 0.8303, 0.6606, 0.25]], "relaxed_in": "r²SCAN", "starting_structure": "a calculated one from the Materials Project"}, "values": {"sites": {"Mo": {"Vzz_1e21_V_per_m2": -0.7, "asymmetry": 0.0, "isotope": "95Mo", "quadrupole_coupling_size_MHz": 0.372, "highest_NQR_line_MHz": 0.112}, "Be1": {"Vzz_1e21_V_per_m2": 0.2, "asymmetry": 0.0, "Vzz_axis": "along c", "isotope": "9Be", "quadrupole_coupling_size_MHz": 0.259, "highest_NQR_line_MHz": 0.13}, "Be2": {"Vzz_1e21_V_per_m2": 0.1, "asymmetry": 0.16, "Vzz_axis": "at right angles to c", "isotope": "9Be", "quadrupole_coupling_size_MHz": 0.13, "highest_NQR_line_MHz": 0.065}}}, "ground_state": {"method": "r²SCAN", "program": "dft", "energy_above_hull_meV_per_atom": 0, "magnetic_order": "none"}, "notes_on_the_results": {"notes": ["At Mo, a coarser mesh of k-points may change the gradient by up to a quarter, or by 0.04 × 10²¹ V/m² where it is small."]}, "run_times": {"this_property": ["r²SCAN single point with electric field gradients, 2 runs (12 atoms): 5 s (847 k-points) and 11 s (1,764 k-points) on 4 vCPUs (AMD EPYC)."]}}